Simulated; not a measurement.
{"material": "Pt₃Sn(111) on W-ended WC(0001) (tungsten carbide structure)", "family": "metal films on ceramics with which they would react", "design": {"metal": "Pt3Sn(111)", "substrate": "WC(0001):W"}, "interface": "Pt₃Sn(111) on W-ended WC(0001) (tungsten carbide structure)", "metal_structure": "L1₂", "model": "A clean film on a clean face, at 0 K. It is strained to a common cell with at least six of its atoms to a layer, and never to a smaller one or a multiple of that, even where the two lattices match, so it usually meets the face at many different sites. The work of adhesion is the work to part them, or twice the metal's surface energy if that is less. The contact angle follows from it by the Young–Dupré equation.", "method": "r²SCAN+rVV10 with PAW at 450 eV, in the DFT code. The learned potential PET-MAD searched for the face's reconstruction and the film's placing, and DFT relaxed the lowest that it found, with the ceramic's lower half held and the film's outer layers rigid. There is no dipole correction. Each material's crystal and surface energy, and an insulator's band edges, were calculated once beforehand, and aren't among this design's timed runs.", "check_against_measurements": {"summary": "This method failed its check. On 45 pairs that would react, changes in the work of adhesion were 1.3 J/m² from those of liquid drops, mostly read at second hand, where 0.45 was allowed and predicting none gives 0.94. Under half of the large changes had the right sign. The drops' works were divided by 0.78, for temperature. A real drop lies on the products of its reaction, while this film lies on the unreacted crystal. The angle was not scored, and the height and any barrier are unchecked.", "properties": {}}, "warnings": ["To fit the cell, the film is strained by over 7% in one direction, far more than a thick film would hold. The work to part is that strained film's, while the metal's surface energy, which sets the contact angle and caps the work of adhesion, is the unstrained one.", "The film is perfectly ordered, and none of its elements is let gather at a face. Its contact angle is only formal."], "caution": "Some of these results are doubtful; see the notes after them.", "work_of_adhesion_J_per_m2": 3.42, "work_to_part_J_per_m2": 4.8, "work_to_part_before_sides_relax_J_per_m2": 5.48, "work_to_part_by_PET_MAD_J_per_m2": 4.09, "given_back_as_sides_relax_J_per_m2": {"film": 0.62, "ceramic": 0.06}, "contact_angle_degrees": 0, "metal_surface_energy_J_per_m2": 1.71, "ceramic_surface_energy_mean_of_both_faces_J_per_m2": 5.39, "first_layer_above_highest_ceramic_atom_angstrom": 2.23, "first_layer_to_nearest_ceramic_atom": {"Pt–W": {"least_angstrom": 2.53, "mean_angstrom": 2.64, "film_atoms": 12, "film_atoms_near_the_least": 12, "near_means_within_angstrom": 0.35}, "Pt–C": {"least_angstrom": 3.51, "mean_angstrom": 3.59, "film_atoms": 12, "film_atoms_near_the_least": 11, "near_means_within_angstrom": 0.35}, "Sn–W": {"least_angstrom": 2.89, "mean_angstrom": 2.93, "film_atoms": 4, "film_atoms_near_the_least": 4, "near_means_within_angstrom": 0.35}, "Sn–C": {"least_angstrom": 3.82, "mean_angstrom": 4.02, "film_atoms": 4, "film_atoms_near_the_least": 3, "near_means_within_angstrom": 0.35}}, "in_the_top_angstrom_of_a_cell_of_the_bare_face": "1 W", "area_angstrom2": 109.8, "film_principal_strains": [0.0694, -0.0786], "angle_as_laid_between_film_shortest_in_plane_bond_and_face_shortest_repeat_degrees": 12.2, "k_mesh": [3, 3, 1], "crystals": ["Pt₃Sn is indexed in Pm-3m, with a = 4.010 Å, as DFT relaxed it. It started from the Crystallography Open Database's entry 1523555, which PET-MAD relaxed first."], "structure_relaxed_by_PET_MAD": {"cell_angstrom": [[-7.267, 7.552, 0.0], [-7.267, -7.552, 0.0], [0.0, 0.0, 27.256]], "elements": ["W", "W", "W", "W", "W", "W", "W", "W", "W", "W", "W", "W", "W", "W", "W", "C", "C", "C", "C", "C", "C", "C", "C", "C", "C", "C", "C", "C", "C", "C", "W", "W", "W", "W", "W", "W", "W", "W", "W", "W", "W", "W", "W", "W", "W", "C", "C", "C", "C", "C", "C", "C", "C", "C", "C", "C", "C", "C", "C", "C", "W", "W", "W", "W", "W", "W", "W", "W", "W", "W", "W", "W", "W", "W", "W", "C", "C", "C", "C", "C", "C", "C", "C", "C", "C", "C", "C", "C", "C", "C", "Pt", "Pt", "Pt", "Pt", "Pt", "Pt", "Pt", "Pt", "Pt", "Pt", "Pt", "Pt", "Sn", "Sn", "Sn", "Sn", "Pt", "Pt", "Pt", "Pt", "Pt", "Pt", "Pt", "Pt", "Pt", "Pt", "Pt", "Pt", "Sn", "Sn", "Sn", "Sn", "Pt", "Pt", "Pt", "Pt", "Pt", "Pt", "Pt", "Pt", "Pt", "Pt", "Pt", "Pt", "Sn", "Sn", "Sn", "Sn", "Pt", "Pt", "Pt", "Pt", "Pt", "Pt", "Pt", "Pt", "Pt", "Pt", "Pt", "Pt", "Sn", "Sn", "Sn", "Sn"], "positions_angstrom": [[-11.686, -0.048, 12.309], [-10.198, 2.493, 12.299], [-8.72, 5.039, 12.256], [-10.112, -2.545, 12.296], [-8.744, 0.046, 12.348], [-7.262, 2.534, 12.384], [-5.862, 4.983, 12.352], [-8.683, -5.055, 12.302], [-7.246, -2.496, 12.278], [-5.773, -0.008, 12.278], [-4.311, 2.476, 12.282], [-5.819, -4.971, 12.28], [-4.349, -2.529, 12.296], [-2.901, -0.026, 12.26], [-7.269, -7.516, 12.275], [-11.629, -1.704, 10.926], [-10.202, 0.824, 10.929], [-8.731, 3.34, 10.92], [-10.157, -4.205, 10.898], [-8.716, -1.648, 10.912], [-7.27, 0.844, 10.933], [-5.81, 3.343, 10.927], [-1.458, 0.84, 10.878], [-7.27, -4.178, 10.897], [-5.811, -1.672, 10.885], [-4.352, 0.834, 10.885], [-13.076, 0.855, 10.903], [-4.355, -4.193, 10.883], [-2.909, -1.688, 10.868], [-7.262, 5.883, 10.905], [-11.63, -0.005, 9.478], [-10.174, 2.511, 9.474], [-8.718, 5.03, 9.465], [-10.174, -2.515, 9.48], [-8.723, 0.007, 9.488], [-7.268, 2.514, 9.491], [-5.813, 5.029, 9.486], [-8.718, -5.031, 9.466], [-7.269, -2.508, 9.468], [-5.817, 0.005, 9.47], [-4.36, 2.519, 9.472], [-5.812, -5.031, 9.464], [-4.36, -2.517, 9.464], [-2.906, -0.0, 9.457], [0.004, 0.001, 9.466], [-11.627, -1.678, 8.089], [-10.173, 0.839, 8.089], [-8.72, 3.356, 8.089], [-10.173, -4.196, 8.089], [-8.72, -1.678, 8.089], [-7.267, 0.839, 8.089], [-5.813, 3.356, 8.089], [-1.453, 0.839, 8.089], [-7.267, -4.196, 8.089], [-5.813, -1.678, 8.089], [-4.36, 0.839, 8.089], [-13.08, 0.839, 8.089], [-4.36, -4.196, 8.089], [-2.907, -1.678, 8.089], [-7.267, 5.874, 8.089], [-11.63, 0.001, 6.59], [-10.177, 2.518, 6.59], [-8.723, 5.036, 6.59], [-10.177, -2.516, 6.59], [-8.723, 0.001, 6.59], [-7.27, 2.518, 6.59], [-5.817, 5.036, 6.59], [-8.723, -5.033, 6.59], [-7.27, -2.516, 6.59], [-5.817, 0.001, 6.59], [-4.363, 2.518, 6.59], [-5.817, -5.033, 6.59], [-4.363, -2.516, 6.59], [-2.91, 0.001, 6.59], [-0.003, 0.001, 6.59], [-11.633, -1.677, 5.5], [-10.18, 0.84, 5.5], [-8.727, 3.357, 5.5], [-10.18, -4.195, 5.5], [-8.727, -1.677, 5.5], [-7.273, 0.84, 5.5], [-5.82, 3.357, 5.5], [-1.46, 0.84, 5.5], [-7.273, -4.195, 5.5], [-5.82, -1.677, 5.5], [-4.367, 0.84, 5.5], [-13.087, 0.84, 5.5], [-4.367, -4.195, 5.5], [-2.913, -1.677, 5.5], [-7.273, 5.874, 5.5], [-14.273, 8.274, 14.526], [-16.017, 0.725, 14.486], [-18.722, 5.528, 14.452], [-11.538, 3.424, 14.532], [-15.996, 6.084, 14.507], [-10.165, 5.815, 14.436], [-20.102, 3.164, 14.553], [-13.382, 1.504, 14.624], [-13.024, 5.837, 14.522], [-7.86, 4.448, 14.626], [-17.331, 3.221, 14.513], [-10.862, 0.544, 14.719], [-9.05, 2.256, 14.993], [-11.469, 8.285, 14.761], [-13.781, -0.985, 14.839], [-14.738, 3.733, 14.837], [-9.462, 4.231, 16.883], [-18.465, 2.19, 16.982], [-12.653, 0.089, 17.075], [-14.598, 5.679, 17.008], [-10.75, 1.944, 17.174], [-12.782, 7.62, 17.03], [-14.596, -1.78, 17.197], [-16.354, 3.742, 17.099], [-8.068, 1.024, 17.168], [-10.041, 7.049, 16.964], [-11.803, -2.62, 17.088], [-13.379, 2.908, 17.059], [-11.904, 5.071, 17.053], [-6.5, 3.115, 17.131], [-15.351, 1.158, 17.158], [-9.913, -0.858, 17.002], [-9.713, 0.799, 19.441], [-11.529, 6.463, 19.441], [-13.346, -2.976, 19.441], [-15.163, 2.687, 19.441], [-7.896, 2.687, 19.441], [-16.979, 0.8, 19.441], [-11.529, -1.088, 19.441], [-13.346, 4.575, 19.441], [-10.621, 3.631, 19.441], [-12.438, 9.295, 19.441], [-14.254, -0.144, 19.441], [-16.071, 5.519, 19.441], [-14.254, 7.407, 19.441], [-8.804, 5.519, 19.441], [-17.888, 3.632, 19.441], [-12.438, 1.744, 19.441], [-13.952, 8.981, 21.756], [-15.768, -0.459, 21.756], [-17.585, 5.205, 21.756], [-12.135, 3.317, 21.756], [-15.768, 7.093, 21.756], [-10.318, 5.205, 21.756], [-19.402, 3.317, 21.756], [-13.952, 1.429, 21.756], [-13.043, 6.149, 21.756], [-7.593, 4.261, 21.756], [-16.677, 2.373, 21.756], [-11.227, 0.485, 21.756], [-9.41, 2.373, 21.756], [-11.226, 8.037, 21.756], [-13.043, -1.403, 21.756], [-14.86, 4.261, 21.756]]}, "structure_relaxed_by_DFT": {"cell_angstrom": [[-7.267, 7.552, 0.0], [-7.267, -7.552, 0.0], [0.0, 0.0, 27.256]], "elements": ["W", "W", "W", "W", "W", "W", "W", "W", "W", "W", "W", "W", "W", "W", "W", "C", "C", "C", "C", "C", "C", "C", "C", "C", "C", "C", "C", "C", "C", "C", "W", "W", "W", "W", "W", "W", "W", "W", "W", "W", "W", "W", "W", "W", "W", "C", "C", "C", "C", "C", "C", "C", "C", "C", "C", "C", "C", "C", "C", "C", "W", "W", "W", "W", "W", "W", "W", "W", "W", "W", "W", "W", "W", "W", "W", "C", "C", "C", "C", "C", "C", "C", "C", "C", "C", "C", "C", "C", "C", "C", "Pt", "Pt", "Pt", "Pt", "Pt", "Pt", "Pt", "Pt", "Pt", "Pt", "Pt", "Pt", "Sn", "Sn", "Sn", "Sn", "Pt", "Pt", "Pt", "Pt", "Pt", "Pt", "Pt", "Pt", "Pt", "Pt", "Pt", "Pt", "Sn", "Sn", "Sn", "Sn", "Pt", "Pt", "Pt", "Pt", "Pt", "Pt", "Pt", "Pt", "Pt", "Pt", "Pt", "Pt", "Sn", "Sn", "Sn", "Sn", "Pt", "Pt", "Pt", "Pt", "Pt", "Pt", "Pt", "Pt", "Pt", "Pt", "Pt", "Pt", "Sn", "Sn", "Sn", "Sn"], "positions_angstrom": [[-11.703, -0.052, 12.276], [-10.197, 2.491, 12.289], [-8.753, 5.026, 12.24], [-10.118, -2.542, 12.287], [-8.742, 0.057, 12.326], [-7.255, 2.548, 12.34], [-5.832, 5.009, 12.335], [-8.687, -5.043, 12.263], [-7.267, -2.498, 12.253], [-5.776, 0.008, 12.253], [-4.316, 2.471, 12.257], [-5.845, -4.947, 12.258], [-4.362, -2.51, 12.281], [-2.902, -0.015, 12.236], [-7.263, -7.527, 12.263], [-11.62, -1.707, 10.936], [-10.214, 0.83, 10.941], [-8.735, 3.349, 10.928], [-10.157, -4.206, 10.915], [-8.719, -1.64, 10.929], [-7.264, 0.85, 10.95], [-5.803, 3.351, 10.948], [-1.452, 0.836, 10.895], [-7.274, -4.17, 10.883], [-5.816, -1.667, 10.901], [-4.346, 0.835, 10.88], [-13.089, 0.87, 10.917], [-4.356, -4.193, 10.911], [-2.917, -1.68, 10.878], [-7.276, 5.872, 10.93], [-11.634, -0.005, 9.469], [-10.176, 2.513, 9.469], [-8.721, 5.03, 9.456], [-10.172, -2.515, 9.468], [-8.725, 0.01, 9.478], [-7.267, 2.518, 9.477], [-5.814, 5.03, 9.478], [-8.717, -5.034, 9.453], [-7.27, -2.506, 9.456], [-5.817, 0.005, 9.46], [-4.358, 2.52, 9.46], [-5.814, -5.028, 9.457], [-4.363, -2.516, 9.452], [-2.905, -0.0, 9.447], [0.002, -0.0, 9.46], [-11.627, -1.678, 8.089], [-10.173, 0.839, 8.089], [-8.72, 3.356, 8.089], [-10.173, -4.196, 8.089], [-8.72, -1.678, 8.089], [-7.267, 0.839, 8.089], [-5.813, 3.356, 8.089], [-1.453, 0.839, 8.089], [-7.267, -4.196, 8.089], [-5.813, -1.678, 8.089], [-4.36, 0.839, 8.089], [-13.08, 0.839, 8.089], [-4.36, -4.196, 8.089], [-2.907, -1.678, 8.089], [-7.267, 5.874, 8.089], [-11.63, 0.001, 6.59], [-10.177, 2.518, 6.59], [-8.723, 5.036, 6.59], [-10.177, -2.516, 6.59], [-8.723, 0.001, 6.59], [-7.27, 2.518, 6.59], [-5.817, 5.036, 6.59], [-8.723, -5.033, 6.59], [-7.27, -2.516, 6.59], [-5.817, 0.001, 6.59], [-4.363, 2.518, 6.59], [-5.817, -5.033, 6.59], [-4.363, -2.516, 6.59], [-2.91, 0.001, 6.59], [-0.003, 0.001, 6.59], [-11.633, -1.677, 5.5], [-10.18, 0.84, 5.5], [-8.727, 3.357, 5.5], [-10.18, -4.195, 5.5], [-8.727, -1.677, 5.5], [-7.273, 0.84, 5.5], [-5.82, 3.357, 5.5], [-1.46, 0.84, 5.5], [-7.273, -4.195, 5.5], [-5.82, -1.677, 5.5], [-4.367, 0.84, 5.5], [-13.087, 0.84, 5.5], [-4.367, -4.195, 5.5], [-2.913, -1.677, 5.5], [-7.273, 5.874, 5.5], [-14.252, 8.341, 14.478], [-15.984, 0.707, 14.436], [-18.65, 5.584, 14.448], [-11.534, 3.443, 14.459], [-15.913, 6.094, 14.436], [-10.214, 5.86, 14.396], [-20.108, 3.252, 14.47], [-13.297, 1.493, 14.558], [-13.1, 5.833, 14.447], [-7.856, 4.57, 14.564], [-17.343, 3.205, 14.442], [-10.698, 0.628, 14.536], [-8.979, 2.381, 15.033], [-11.473, 8.31, 14.698], [-13.702, -0.952, 14.856], [-14.773, 3.669, 14.823], [-9.538, 4.38, 16.798], [-18.543, 2.185, 16.921], [-12.599, 0.078, 17.065], [-14.673, 5.641, 16.955], [-10.714, 1.966, 17.101], [-12.839, 7.606, 16.955], [-14.547, -1.828, 17.183], [-16.406, 3.679, 17.07], [-8.066, 0.977, 17.131], [-10.102, 7.104, 16.93], [-11.815, -2.638, 17.057], [-13.361, 2.837, 17.029], [-12.002, 5.081, 17.028], [-6.534, 3.096, 17.108], [-15.356, 1.117, 17.14], [-9.957, -0.843, 16.944], [-9.671, 0.763, 19.408], [-11.488, 6.427, 19.408], [-13.305, -3.013, 19.408], [-15.121, 2.651, 19.408], [-7.854, 2.651, 19.408], [-16.938, 0.763, 19.408], [-11.488, -1.125, 19.408], [-13.304, 4.539, 19.408], [-10.58, 3.595, 19.408], [-12.396, 9.259, 19.408], [-14.213, -0.181, 19.408], [-16.03, 5.483, 19.408], [-14.213, 7.371, 19.408], [-8.763, 5.483, 19.408], [-17.846, 3.595, 19.408], [-12.396, 1.707, 19.408], [-13.91, 8.944, 21.722], [-15.727, -0.496, 21.722], [-17.543, 5.168, 21.722], [-12.093, 3.28, 21.722], [-15.727, 7.056, 21.722], [-10.277, 5.168, 21.722], [-19.36, 3.28, 21.722], [-13.91, 1.392, 21.722], [-13.002, 6.112, 21.722], [-7.552, 4.224, 21.722], [-16.635, 2.336, 21.722], [-11.185, 0.448, 21.722], [-9.368, 2.336, 21.722], [-11.185, 8.0, 21.722], [-13.002, -1.44, 21.722], [-14.818, 4.224, 21.722]]}, "work_of_adhesion_is_capped": "The calculated work to part is larger than the metal's own work of cohesion, so the work of adhesion is the latter. The work to part is the interface's, and a margin of under about 0.1 J/m² doesn't settle which would break first.", "notes_on_the_results": {"warnings": ["The first layer's atoms have moved sideways against one another by 0.7 Å in rms, so that layer has turned or rearranged under the rest of the film, and the results are for that structure. In PET-MAD this placing takes 4.09 J/m² to part, against a median of 4.06 for all 16.", "By PET-MAD's energies of known phases, these two would react, by 0.06 eV an atom. This is their contact before any new phase has grown."]}, "run_times": ["search of a film's placings with PET-MAD (154 atoms): 244 s on 16 vCPUs (AMD EPYC).", "r²SCAN+rVV10 relaxation of a slab, 6 runs (64 to 154 atoms): 65 to 1,370 s each on 16 vCPUs (AMD EPYC, Intel Xeon)."]}